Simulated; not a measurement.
{"formula": "Tl4Bi2S5", "space_group": "Pnma", "property": "electric field gradients and quadrupole couplings", "method": {"name": "r²SCAN+rVV10", "program": "dft", "known_error": "In our tests on 74 crystals, 83 quadrupole couplings of various elements lay typically 10% from the measured ones, and within 25% four times in five, though small ones can be far off."}, "notes": ["The gradients are for atoms at rest. Vzz is the tensor's principal value of largest size. A coupling is the size of eQVzz/h, for the isotope's tabulated quadrupole moment Q (Stone, IAEA, INDC(NDS)-0833, 2021, and for Bi arXiv:2503.19488). A site's number counts its element's sites in the structure's order. The gradients are calculated with harder PAW data than usual, which can change the gradients at elements other than Bi by about a tenth.", "Spin–orbit coupling is left out, which can move the gradients at and beside Tl and Bi. In our tests it moved some heavy elements' by next to nothing, and Bi's in Bi₂Se₃ by over half.", "The remaining notes are on the crystal's structure and ground state.", "The ground state's band edges weren't searched for again with spin–orbit coupling, so its gap with that may be too wide. The ground state's two gaps alone don't show whether spin–orbit coupling has inverted the bands.", "Without spin–orbit coupling, the gap in r²SCAN+rVV10 of a compound of Pb, Bi or Po can be far wider than the real one, as it is in PbTe and Bi₂Te₃.", "With spin–orbit coupling a gap in r²SCAN+rVV10 is usually too narrow, unless the bands are inverted, so it needn't be nearer the real one than the gap without."], "values": {"sites": {"Tl1": {"Vzz_1e21_V_per_m2": -13.2, "asymmetry": 0.69}, "Tl2": {"Vzz_1e21_V_per_m2": -9.1, "asymmetry": 0.03}, "Tl3": {"Vzz_1e21_V_per_m2": -17.1, "asymmetry": 0.34}, "Tl4": {"Vzz_1e21_V_per_m2": -7.13, "asymmetry": 0.78}, "Bi1": {"Vzz_1e21_V_per_m2": -5.11, "asymmetry": 0.57, "Vzz_axis": "at 27° to its shortest bond (to S)", "isotope": "209Bi", "quadrupole_coupling_size_MHz": 52.2, "highest_NQR_line_MHz": 8.46}, "Bi2": {"Vzz_1e21_V_per_m2": -10.1, "asymmetry": 0.15, "Vzz_axis": "towards a neighbouring S", "isotope": "209Bi", "quadrupole_coupling_size_MHz": 103, "highest_NQR_line_MHz": 17.1}, "S1": {"Vzz_1e21_V_per_m2": 6.11, "asymmetry": 0.17, "isotope": "33S", "quadrupole_coupling_size_MHz": 10.3, "highest_NQR_line_MHz": 5.16}, "S2": {"Vzz_1e21_V_per_m2": 3.01, "asymmetry": 0.1, "isotope": "33S", "quadrupole_coupling_size_MHz": 5.05, "highest_NQR_line_MHz": 2.53}, "S3": {"Vzz_1e21_V_per_m2": 0.77, "asymmetry": 0.69, "isotope": "33S", "quadrupole_coupling_size_MHz": 1.29, "highest_NQR_line_MHz": 0.692}, "S4": {"Vzz_1e21_V_per_m2": -3.26, "asymmetry": 0.63, "isotope": "33S", "quadrupole_coupling_size_MHz": 5.47, "highest_NQR_line_MHz": 2.91}, "S5": {"Vzz_1e21_V_per_m2": -5.32, "asymmetry": 0.58, "isotope": "33S", "quadrupole_coupling_size_MHz": 8.93, "highest_NQR_line_MHz": 4.71}}}, "structure": {"cell": {"a": 16.827, "b": 4.087, "c": 17.404}, "sites": [["Tl", "4c", 0.075, 0.25, 0.0825], ["Tl", "4c", 0.3044, 0.25, 0.0806], ["Tl", "4c", 0.3161, 0.25, 0.4338], ["Tl", "4c", 0.3152, 0.25, 0.7314], ["Bi", "4c", 0.0591, 0.25, 0.4114], ["Bi", "4c", 0.0709, 0.25, 0.7578], ["S", "4c", 0.0474, 0.25, 0.9085], ["S", "4c", 0.0463, 0.25, 0.2573], ["S", "4c", 0.0682, 0.25, 0.5823], ["S", "4c", 0.3169, 0.25, 0.2681], ["S", "4c", 0.3328, 0.25, 0.9013]], "relaxed_in": "r²SCAN+rVV10", "starting_structure": "a measured one from the Crystallography Open Database"}, "ground_state": {"method": "r²SCAN+rVV10", "program": "dft", "energy_above_hull_meV_per_atom": 0, "magnetic_order": "none"}, "notes_on_the_results": {"notes": ["By Löwdin's projections, Bi1's p orbital along the axis of Vzz holds 0.73 electrons, and the two across it 0.72 each on average; Bi2's p orbital along the axis of Vzz holds 0.73 electrons, and the two across it 0.71 each on average. These counts move charge from anions to cations, so they compare only between sites with like neighbours, and to about 0.03 electron. In our tests an imbalance of under 0.2 electron followed the gradient poorly."]}, "run_times": {"this_property": ["r²SCAN+rVV10 single point with electric field gradients (44 atoms, 40 k-points, 800 eV cutoff): 3.1 min on 16 vCPUs (AMD EPYC).", "r²SCAN+rVV10 single point (44 atoms, 40 k-points): 56 s on 16 vCPUs (AMD EPYC).", "Together these used 65 vCPU-minutes."]}}